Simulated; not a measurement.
{"formula": "Sr2AlVO5", "space_group": "Ima2", "property": "piezoelectric response", "method": {"name": "r²SCAN+U (U = 1 eV on V), from the Berry phases and stresses of strained cells, the Born charges and the vibrations at Γ, at 0 K, with those charges from Berry phases, and with the electronic permittivity in HSE06, in its magnetic order", "program": "dft", "known_error": "In our tests of r²SCAN on three crystals like wurtzite, d₃₃ was 2 to 20% from the measured one, and a soft crystal's coefficients, or those whose electrons' and atoms' parts largely cancel, can be much further off; none of those tests was on a magnet."}, "notes": ["Perturbation theory here doesn't take r²SCAN with spin, so the electronic permittivity, on which k² and g rest in part, is HSE06's. In our tests HSE06's electronic permittivity was 5% below the measured one in MnO, and 7 to 25% below PBEsol+U's in four oxides.", "The coefficients are the independent ones of one domain, in Voigt's notation, with x along a and y in the plane of a and b. e is for a held strain, and d for a free crystal. Both change sign in the inverted crystal.", "The remaining notes are on the crystal's structure and ground state.", "In our tests on oxides, the gap in r²SCAN with a U missed measured ones by 0.5 eV on average, and was about as often too wide as too narrow.", "r²SCAN+U can choose the wrong magnetic order, or give one to a crystal that really has none."], "values": {"largest_longitudinal_e_C_per_m2": 0.48, "largest_longitudinal_d_pC_per_N": 3.3, "largest_shear_d_pC_per_N": 6.0, "size_of_hydrostatic_d_pC_per_N": 2.0, "largest_longitudinal_g_mV_m_per_N": 32.6, "largest_thickness_coupling_k2_percent": 1.1, "largest_shear_thickness_coupling_k2_percent": 2.8, "largest_clamped_film_e31f_C_per_m2": 0.59, "largest_harvesting_figure_GPa": 2.8, "e_C_per_m2": {"e15": -0.4, "e24": -0.18, "e31": -0.53, "e32": -0.31, "e33": 0.2}, "d_pC_per_N": {"d15": -6.0, "d24": -2.4, "d31": -3.4, "d32": -0.5, "d33": 2.0}, "elastic_constants_GPa": {"C11": 186, "C12": 100, "C13": 81.0, "C22": 246, "C23": 85.0, "C33": 261, "C44": 75.1, "C55": 66.8, "C66": 74.8}}, "structure": {"cell": {"a": 14.97, "b": 5.721, "c": 5.501}, "sites": [["Sr", "8c", 0.1136, 0.0183, 0], ["Al", "4b", 0.25, 0.5737, 0.023], ["V", "4a", 0, 0, 0.4948], ["O", "4b", 0.25, 0.6802, 0.3263], ["O", "8c", 0.0098, 0.7481, 0.2478], ["O", "8c", 0.1461, 0.0606, 0.4833]], "relaxed_in": "r²SCAN+U (U = 1 eV on V)", "starting_structure": "a guess, made by putting other elements into another crystal's structure, and relaxing or resizing it with learned potentials"}, "ground_state": {"method": "r²SCAN+U", "program": "dft", "energy_above_hull_meV_per_atom": 0, "magnetic_order": "antiferromagnetic"}, "notes_on_the_results": {"notes": ["The longitudinal e is largest in size along (x, y, z) = (0.84, 0.00, 0.54), at −0.48 C/m². Of that, +0.06 comes from the electrons with the atoms held, and −0.54 from the atoms' shifts.", "A plate's most nearly longitudinal thickness vibration has a coupling k² of up to 1.1%, with the plate's normal along (x, y, z) = (0.89, 0.00, 0.46). Along it, the static permittivity with the cell held is 11.0, and the stiffness against stretching is 199 GPa. A shear thickness vibration's k² is up to 2.8%, with the normal along a. Its motion is along (x, y, z) = (0.00, 0.00, 1.00), with an e of 0.40 C/m² in size and a stiffness at zero field of 66.8 GPa. The static permittivity along that normal is 9.4.", "In a film that its substrate holds in the plane, the transverse coefficient e₃₁,f, which is the charge on its faces for a stretch in the plane, is up to 0.59 C/m² in size, with the film's normal along c. With that normal, e₃₁,f is −0.59 C/m² for a stretch along (x, y, z) = (1.00, 0.00, 0.00), against −0.37 for one across that. Of the −0.59, +0.12 comes from the electrons with the atoms held, and −0.71 from the atoms' shifts, to which the vibration at 106 cm⁻¹ (50% Sr, 39% O and 11% Al, by kinetic energy) gives −0.36. The harvesting figure e₃₁,f²/ε is up to 2.8 GPa, with the normal along (x, y, z) = (0.90, 0.00, 0.43), where e₃₁,f is 0.52 C/m² in size and the film's relative permittivity is 10.9.", "In size, the largest longitudinal d is 3.3 pC/N, along (x, y, z) = (0.85, 0.00, 0.52). The largest voltage coefficient g of a plate with electrodes on its faces, which is d over the free crystal's permittivity, both along its normal, is 32.6 mV m/N, along (x, y, z) = (0.88, 0.00, 0.47). The largest shear coefficient of any cut is 6.0 pC/N in size, with the field along a, and the shear in a plane that contains the field. The hydrostatic coefficient, which is the polarisation that an equal pressure on all sides gives, is 2.0 pC/N in size. For a field along the polar axis, in whichever sense gives the larger result, the least of the three principal strain coefficients is −2.0 pC/N.", "For comparison, the crystal was relaxed again and calculated wholly in PBEsol, with a U of 2.4 eV on V. Its volume there is 1.2% smaller. Its gap on the k-mesh is then 1.09 eV. That gives a largest longitudinal e of 0.47 C/m² and d of 3.4 pC/N. That relaxation, and any run in PBEsol with phonons or Berry phases, count in this record's times, but not in its values."]}, "run_times": {"this_property": ["r²SCAN+U finite-difference Γ-point phonons with their ground state (18 atoms, 120 k-points, spin-polarised): 14 min on 16 vCPUs (AMD EPYC).", "r²SCAN+U single point with Berry-phase polarisation, 37 runs (18 atoms, spin-polarised): from 22 s (6×6×6 k-mesh) to 2.4 min (7×7×7 k-mesh) on 16 vCPUs, summing to 42 min.", "HSE06 single point (18 atoms, 32 k-points, spin-polarised): 2.9 min on 16 vCPUs (AMD EPYC).", "HSE06 DFPT permittivity and Born charges with their ground state (18 atoms, 32 k-points, further k-points of its own for the field's response, spin-polarised): 10 min on 32 vCPUs (Intel Xeon).", "PBEsol+U single point, 4 runs (18 atoms, spin-polarised): from 12 s (24 k-points, light settings) to 21 s (36 k-points) on 4 vCPUs (AMD EPYC), summing to 67 s.", "PBEsol+U single point (18 atoms, 200 k-points, spin-polarised): 29 s on 16 vCPUs (AMD EPYC).", "PBEsol+U search for the lowest filling of the orbitals, 2 runs (18 atoms, 9 k-points, spin-polarised, light settings): 9 to 32 s each on 4 vCPUs (AMD EPYC).", "PBEsol+U relaxation (18 atoms, 36 k-points, spin-polarised, 6 steps): 21 s on 16 vCPUs (AMD EPYC).", "PBEsol+U single point with band energies, 2 runs (18 atoms, 200 k-points, spin-polarised): 19 s (bands at 20 k-points) and 69 s (bands at 90 k-points) on 16 vCPUs (AMD EPYC).", "PBEsol+U DFPT Γ-point phonons, permittivity and Born charges with their ground state (18 atoms, 120 k-points, further k-points of its own for the field's response, spin-polarised): 2.1 min on 16 vCPUs (AMD EPYC).", "PBEsol+U single point with Berry-phase polarisation, 7 runs (18 atoms, 6×6×6 k-mesh, spin-polarised): 13 to 37 s each on 16 vCPUs, summing to 2.8 min.", "Together these used 23 vCPU-hours."]}}